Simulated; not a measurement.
{"formula": "Sr2FeScO5", "space_group": "Cmc2_1", "property": "altermagnetism and spin splitting", "method": {"name": "r²SCAN+U (U = 2.5 eV on Fe)", "program": "dft", "known_error": "Its classing of a given order agreed with a second analysis for all 137 antiferromagnets in our tests, so it is as sure as the calculated order and structure."}, "notes": ["The remaining notes are on the crystal's structure and ground state.", "In our tests on oxides, the gap in r²SCAN with a U missed measured ones by 0.5 eV on average, and was about as often too wide as too narrow.", "r²SCAN+U can choose the wrong magnetic order, or give one to a crystal that really has none."], "caution": "The crystal's structure or ground state is in some doubt; see the notes after the results.", "values": {"is_altermagnet": false, "largest_spin_moment_within_a_sphere_μB": 3.72, "best_other_order_less_best_altermagnet_meV_per_magnetic_atom": -87}, "structure": {"cell": {"a": 3.279, "b": 13.932, "c": 10.551}, "sites": [["Sr", "4a", 0, 0.1182, 0], ["Sr", "4a", 0, 0.135, 0.4235], ["Fe", "4a", 0, 0.4924, 0.2361], ["Sc", "4a", 0, 0.2176, 0.7027], ["O", "4a", 0, 0.0567, 0.6726], ["O", "4a", 0, 0.2853, 0.0714], ["O", "4a", 0, 0.2986, 0.3311], ["O", "4a", 0, 0.3712, 0.7008], ["O", "4a", 0, 0.4991, 0.9124]], "relaxed_in": "r²SCAN+U (U = 2.5 eV on Fe)", "starting_structure": "a calculated one from the Alexandria database"}, "ground_state": {"method": "r²SCAN+U", "program": "dft", "energy_above_hull_meV_per_atom": 49, "magnetic_order": "antiferromagnetic"}, "notes_on_the_results": {"notes": ["In the calculated order, spins are opposed in all of the Fe–Fe pairs at 3.28 Å. The real crystal's pattern can be another.", "It isn't an altermagnet, since a translation takes one spin's atoms to the other's, which makes the two spins' bands the same at every k-point. Of the orders that were searched, the best altermagnet lies 87 meV per Fe higher. That compares the best order of each sort on the structure and k-points of the search's rougher runs, and so leaves out what each gains by relaxing.", "The remaining notes are on the crystal's structure and ground state.", "The crystal's relaxation moved far from the starting structure."]}}